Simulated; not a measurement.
{"formula": "KCdF3", "space_group": "Pm-3m", "property": "spin–orbit splittings at the band edges", "method": {"name": "r²SCAN with spin–orbit coupling", "program": "dft", "known_error": "In our tests on 11 semiconductors with no atom heavier than tellurium, r²SCAN's split-off energies were typically 5% under the measured ones (in Carrier and Wei, arXiv:cond-mat/0403409), while its gaps are usually too narrow, and its spin splittings have had only one test against measurement (Sakano et al., arXiv:1205.3005)."}, "notes": ["The bands, and so the gap, were made self-consistent with spin–orbit coupling, with no atom moved.", "The crystal has an inversion, which with time reversal keeps every level twofold, so no band's spins are split.", "Coordinates of k are in the reciprocal axes of the conventional cell.", "The remaining notes are on the crystal's structure and ground state.", "A real form can lie above another if it is made at high pressure or temperature. DFT can also misrank two forms, as r²SCAN puts rutile above anatase, and hcp Co above bcc.", "The gap of a halide in r²SCAN is typically 25 to 35% too narrow, by our tests."], "values": {"r²SCAN_gap_without_the_coupling_eV": 3.84, "r²SCAN_gap_with_the_coupling_eV": 3.83, "valence_top_at": "near k = (0.5, 0.5, 0.42)", "conduction_bottom_at": "Γ", "valence_spin_splitting_meV": 0, "valence_spin_splitting_coefficient_α_eV_Å": 0, "conduction_spin_splitting_meV": 0, "conduction_spin_splitting_coefficient_α_eV_Å": 0}, "structure": {"cell": {"a": 4.386}, "sites": [["K", "1a", 0, 0, 0], ["Cd", "1b", 0.5, 0.5, 0.5], ["F", "3c", 0, 0.5, 0.5]], "relaxed_in": "r²SCAN", "starting_structure": "a calculated one from the Materials Project"}, "ground_state": {"method": "r²SCAN", "program": "dft", "energy_above_hull_meV_per_atom": 27, "magnetic_order": "none"}, "notes_on_the_results": {"notes": ["Without the coupling, neither edge is a threefold level that lies clear of the other bands, so no split-off energy is given.", "The remaining notes are on the crystal's structure and ground state.", "The crystal lies 27 meV per atom above another structure of this formula, a measured one (COD 1530090) in space group Pnma."]}, "run_times": {"this_property": ["r²SCAN+SOC single point with band energies (5 atoms, 108 k-points, with a search for the band edges over many further k-points): 8 s on 16 vCPUs (AMD EPYC)."]}}